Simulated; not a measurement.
{"series": "The ions of CoOFₙ, in the gas", "what_changes": "the number of F ligands, n", "about": "These values are gathered from the members' own records, and the series may have further members that aren't given here. A pair of members is compared in the methods that have both. The methods disagree on it if two put it in opposite orders, each by more than any stated margin, and it's otherwise too close to tell if one is within that margin. Signs are counted likewise. A percentage is null where the mean size is within the margin. Agreement between methods doesn't show that they're right.", "quantities": [{"quantity": "the vertical ionisation energy, in eV", "methods_and_checks": ["Single points in PySCF, in a triple-zeta basis with diffuse functions (quadruple zeta for CCSD(T)), on ωB97X-D3(BJ) structures, with a shared spin–orbit shift and, unless the value is vertical, zero-point energy. A member may never have been made. The check that follows covers only the members that are marked as within it. On 24 measured vertical ionisation energies of transition metals' compounds (d⁰ and d¹⁰ halides and oxides, metallocenes and two carbonyls), ωB97M-V is off by a mean of 0.22 eV (2.3%), which passes the limit of 5% that was set beforehand, as do its trends."], "members": [{"member": "CoO", "note": "In the reference determinant of B2GP-PLYP-D3(BJ), CoO is a mixture of spins (⟨S²⟩ is 4.24, against 3.75 for a pure quartet), which makes B2GP-PLYP-D3(BJ) less sure.", "ωB97M-V": 8.7, "PBE0-D3(BJ)": 8.59, "r²SCAN-D4": 8.66, "B2GP-PLYP-D3(BJ)": 8.07, "CCSD(T)": 8.69}, {"member": "CoOF", "note": "The double hybrid lies 0.61 eV outside the other functionals' range for this value. Either side may be wrong, as where one determinant describes a species badly. In ωB97M-V, CoOF⁺ at the neutral's structure is a mixture of spins (⟨S²⟩ is 4.46, against 3.75 for a pure quartet), and no energy is corrected for that.", "ωB97M-V": 11.7, "PBE0-D3(BJ)": 11.61, "r²SCAN-D4": 11.52, "B2GP-PLYP-D3(BJ)": 12.31, "CCSD(T)": 11.89}, {"member": "CoOF2", "note": "The double hybrid lies 0.84 eV outside the other functionals' range for this value. Either side may be wrong, as where one determinant describes a species badly.", "ωB97M-V": 12.53, "PBE0-D3(BJ)": 12.31, "r²SCAN-D4": 11.98, "B2GP-PLYP-D3(BJ)": 13.37, "CCSD(T)": 12.47}], "agreement": {"margin": 0.05, "all methods": {"on_each_member's_sign": {"agree": 3, "disagree": 0}, "on_each_pair's_order": {"agree": 3, "disagree": 0}}, "PBE0-D3(BJ) against ωB97M-V": {"on_each_member's_sign": {"agree": 3, "disagree": 0}, "on_each_pair's_order": {"agree": 3, "disagree": 0}, "mean_difference": -0.14, "mean_absolute_difference_as_percent_of_the_mean_size": 1.3, "mean_absolute_difference_in_changes_between_members_as_percent_of_their_mean_size": 3.4}, "r²SCAN-D4 against ωB97M-V": {"on_each_member's_sign": {"agree": 3, "disagree": 0}, "on_each_pair's_order": {"agree": 3, "disagree": 0}, "mean_difference": -0.257, "mean_absolute_difference_as_percent_of_the_mean_size": 2.3, "mean_absolute_difference_in_changes_between_members_as_percent_of_their_mean_size": 13.3}, "B2GP-PLYP-D3(BJ) against ωB97M-V": {"on_each_member's_sign": {"agree": 3, "disagree": 0}, "on_each_pair's_order": {"agree": 3, "disagree": 0}, "mean_difference": 0.273, "mean_absolute_difference_as_percent_of_the_mean_size": 6.3, "mean_absolute_difference_in_changes_between_members_as_percent_of_their_mean_size": 38.4}, "CCSD(T) against ωB97M-V": {"on_each_member's_sign": {"agree": 3, "disagree": 0}, "on_each_pair's_order": {"agree": 3, "disagree": 0}, "mean_difference": 0.04, "mean_absolute_difference_as_percent_of_the_mean_size": 0.8, "mean_absolute_difference_in_changes_between_members_as_percent_of_their_mean_size": 6.5}}}, {"quantity": "the adiabatic ionisation energy, in eV", "methods_and_checks": ["Single points in PySCF, in a triple-zeta basis with diffuse functions (quadruple zeta for CCSD(T)), on ωB97X-D3(BJ) structures, with a shared spin–orbit shift and, unless the value is vertical, zero-point energy. A member may never have been made. Each ion has the lowest form that any start reached. Other isomers weren't searched for, and may lie lower. The check that follows covers only the members that are marked as within it. On 23 measured adiabatic ionisation energies of transition metals' compounds (small oxides, carbonyls, Cp compounds and three monofluorides), ωB97M-V is off by a mean of 0.22 eV (2.9%), which passes the limit of 5% that was set beforehand, as do its trends."], "members": [{"member": "CoO", "note": "In the reference determinant of B2GP-PLYP-D3(BJ), CoO is a mixture of spins (⟨S²⟩ is 4.24, against 3.75 for a pure quartet), which makes B2GP-PLYP-D3(BJ) less sure.", "ωB97M-V": 8.7, "PBE0-D3(BJ)": 8.59, "r²SCAN-D4": 8.66, "B2GP-PLYP-D3(BJ)": 8.08, "CCSD(T)": 8.69}, {"member": "CoOF", "note": "The sextet of CoOF⁺ lies too close to its quartet to be sure of its spin. The doublet of CoOF⁺ lies too close to its quartet to be sure of its spin. Its own record has more doubts.", "ωB97M-V": 11.42, "PBE0-D3(BJ)": 11.32, "r²SCAN-D4": 11.25, "B2GP-PLYP-D3(BJ)": 12.0, "CCSD(T)": 11.63}, {"member": "CoOF2", "note": "ωB97M-V is 0.55 eV from CCSD(T) for this value, so the main value is unsure. CCSD(T) is unsure, since its triples move it by 0.84 eV for this value. Its own record has more doubts.", "ωB97M-V": 11.74, "PBE0-D3(BJ)": 11.76, "r²SCAN-D4": 12.5, "B2GP-PLYP-D3(BJ)": 12.88, "CCSD(T)": 12.28}], "agreement": {"margin": 0.05, "all methods": {"on_each_member's_sign": {"agree": 3, "disagree": 0}, "on_each_pair's_order": {"agree": 3, "disagree": 0}}, "PBE0-D3(BJ) against ωB97M-V": {"on_each_member's_sign": {"agree": 3, "disagree": 0}, "on_each_pair's_order": {"agree": 3, "disagree": 0}, "mean_difference": -0.0633, "mean_absolute_difference_as_percent_of_the_mean_size": 0.7, "mean_absolute_difference_in_changes_between_members_as_percent_of_their_mean_size": 4.3}, "r²SCAN-D4 against ωB97M-V": {"on_each_member's_sign": {"agree": 3, "disagree": 0}, "on_each_pair's_order": {"agree": 3, "disagree": 0}, "mean_difference": 0.183, "mean_absolute_difference_as_percent_of_the_mean_size": 3.0, "mean_absolute_difference_in_changes_between_members_as_percent_of_their_mean_size": 30.6}, "B2GP-PLYP-D3(BJ) against ωB97M-V": {"on_each_member's_sign": {"agree": 3, "disagree": 0}, "on_each_pair's_order": {"agree": 3, "disagree": 0}, "mean_difference": 0.367, "mean_absolute_difference_as_percent_of_the_mean_size": 7.3, "mean_absolute_difference_in_changes_between_members_as_percent_of_their_mean_size": 57.9}, "CCSD(T) against ωB97M-V": {"on_each_member's_sign": {"agree": 3, "disagree": 0}, "on_each_pair's_order": {"agree": 3, "disagree": 0}, "mean_difference": 0.247, "mean_absolute_difference_as_percent_of_the_mean_size": 2.4, "mean_absolute_difference_in_changes_between_members_as_percent_of_their_mean_size": 18.1}}}, {"quantity": "the adiabatic electron affinity, in eV", "methods_and_checks": ["Single points in PySCF, in a triple-zeta basis with diffuse functions (quadruple zeta for CCSD(T)), on ωB97X-D3(BJ) structures, with a shared spin–orbit shift and, unless the value is vertical, zero-point energy. A member may never have been made. Each ion has the lowest form that any start reached. Other isomers weren't searched for, and may lie lower. The check that follows covers only the members that are marked as within it. On 36 measured adiabatic electron affinities of transition metals' compounds (mostly oxides and carbonyls, with only two halides), ωB97M-V is off by a mean of 0.20 eV (9.8%), which passes the limit of 12% that was set beforehand, as do its trends."], "members": [{"member": "CoO", "note": "In the reference determinant of B2GP-PLYP-D3(BJ), CoO is a mixture of spins (⟨S²⟩ is 4.24, against 3.75 for a pure quartet), which makes B2GP-PLYP-D3(BJ) less sure. The triplet of CoO⁻ lies too close to its quintet to be sure of its spin.", "ωB97M-V": 1.51, "PBE0-D3(BJ)": 1.56, "r²SCAN-D4": 1.58, "B2GP-PLYP-D3(BJ)": 1.95, "CCSD(T)": 1.56}, {"member": "CoOF", "ωB97M-V": 2.78, "PBE0-D3(BJ)": 2.52, "r²SCAN-D4": 2.47, "B2GP-PLYP-D3(BJ)": 2.41, "CCSD(T)": 2.62}, {"member": "CoOF2", "ωB97M-V": 4.44, "PBE0-D3(BJ)": 4.2, "r²SCAN-D4": 3.65, "B2GP-PLYP-D3(BJ)": 3.59, "CCSD(T)": 4.16}], "agreement": {"margin": 0.05, "all methods": {"on_each_member's_sign": {"agree": 3, "disagree": 0}, "on_each_pair's_order": {"agree": 3, "disagree": 0}}, "PBE0-D3(BJ) against ωB97M-V": {"on_each_member's_sign": {"agree": 3, "disagree": 0}, "on_each_pair's_order": {"agree": 3, "disagree": 0}, "mean_difference": -0.15, "mean_absolute_difference_as_percent_of_the_mean_size": 6.3, "mean_absolute_difference_in_changes_between_members_as_percent_of_their_mean_size": 10.6}, "r²SCAN-D4 against ωB97M-V": {"on_each_member's_sign": {"agree": 3, "disagree": 0}, "on_each_pair's_order": {"agree": 3, "disagree": 0}, "mean_difference": -0.343, "mean_absolute_difference_as_percent_of_the_mean_size": 13.4, "mean_absolute_difference_in_changes_between_members_as_percent_of_their_mean_size": 29.4}, "B2GP-PLYP-D3(BJ) against ωB97M-V": {"on_each_member's_sign": {"agree": 3, "disagree": 0}, "on_each_pair's_order": {"agree": 3, "disagree": 0}, "mean_difference": -0.26, "mean_absolute_difference_as_percent_of_the_mean_size": 19.0, "mean_absolute_difference_in_changes_between_members_as_percent_of_their_mean_size": 44.0}, "CCSD(T) against ωB97M-V": {"on_each_member's_sign": {"agree": 3, "disagree": 0}, "on_each_pair's_order": {"agree": 3, "disagree": 0}, "mean_difference": -0.13, "mean_absolute_difference_as_percent_of_the_mean_size": 5.6, "mean_absolute_difference_in_changes_between_members_as_percent_of_their_mean_size": 11.3}}}, {"quantity": "the peak of the total cross section for ionisation by electrons, in Å²", "methods_and_checks": ["The binary-encounter-Bethe (BEB) model, on PySCF's Hartree–Fock orbitals with its threshold moved to DFT's ionisation energy, or on G₀W₀'s levels from ωB97X-D3(BJ). Both have core potentials beyond Ne. On 1 measured peak cross section of a transition metal's compound, BEB on Hartree–Fock's levels is off by 0.30 Å² (2.0%), but that is too few to judge."], "members": [{"member": "CoO", "note": "In the reference determinant of B2GP-PLYP-D3(BJ), CoO is a mixture of spins (⟨S²⟩ is 4.24, against 3.75 for a pure quartet), which makes B2GP-PLYP-D3(BJ) less sure.", "BEB on Hartree–Fock's levels": 5.41, "BEB on G₀W₀'s levels": 5.91}, {"member": "CoOF", "BEB on Hartree–Fock's levels": 5.14, "BEB on G₀W₀'s levels": 6.23}, {"member": "CoOF2", "BEB on Hartree–Fock's levels": 5.69, "BEB on G₀W₀'s levels": 7.01}], "agreement": {"BEB on G₀W₀'s levels against BEB on Hartree–Fock's levels": {"on_each_member's_sign": {"agree": 3, "disagree": 0}, "on_each_pair's_order": {"agree": 2, "disagree": 1}, "mean_difference": 0.97, "mean_absolute_difference_as_percent_of_the_mean_size": 17.9, "mean_absolute_difference_in_changes_between_members_as_percent_of_their_mean_size": 149.1}}}, {"quantity": "the mean static electronic polarisability, in Å³", "methods_and_checks": ["ωB97M-V without its VV10 term, in PySCF, with all electrons in x2c-TZVPPall and diffuse functions. The polarisability is the electronic part alone, from the dipole in small static fields. The check that follows covers only the members that are marked as within it. On 16 measured polarisabilities (of hydrides, halides, three metallocenes and OsO4), ωB97M-V is off by a mean of 0.31 Å³ (3.6%), which passes the limit of 6% that was set beforehand, as do its trends."], "members": [{"member": "CoO", "note": "In the reference determinant of B2GP-PLYP-D3(BJ), CoO is a mixture of spins (⟨S²⟩ is 4.24, against 3.75 for a pure quartet), which makes B2GP-PLYP-D3(BJ) less sure.", "ωB97M-V": 6.81}, {"member": "CoOF", "ωB97M-V": 4.48}, {"member": "CoOF2", "ωB97M-V": 4.86}]}]}